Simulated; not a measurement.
{"formula": "CaNbVO6", "space_group": "P-31c", "property": "spin–orbit splittings at the band edges", "method": {"name": "r²SCAN with spin–orbit coupling", "program": "dft", "known_error": "In our tests on 11 semiconductors with no atom heavier than tellurium, r²SCAN's split-off energies were typically 5% under the measured ones (in Carrier and Wei, arXiv:cond-mat/0403409), while its gaps are usually too narrow, and its spin splittings have had only one test against measurement (Sakano et al., arXiv:1205.3005)."}, "notes": ["The bands, and so the gap, were made self-consistent with spin–orbit coupling, with no atom moved.", "The crystal has an inversion, which with time reversal keeps every level twofold, so no band's spins are split.", "Coordinates of k are in the reciprocal axes of the conventional cell.", "The remaining notes are on the crystal's structure and ground state.", "In our tests on thirteen oxides of pentavalent V, the gap in r²SCAN was from 13% narrower than the measured one to 30% wider, and more often wider."], "structure": {"cell": {"a": 5.1, "c": 9.973}, "sites": [["Ca", "2b", 0, 0, 0], ["Nb", "2c", "1/3", "2/3", 0.25], ["V", "2d", "2/3", "1/3", 0.25], ["O", "12i", 0.0154, 0.3804, 0.644]], "relaxed_in": "r²SCAN", "starting_structure": "a calculated one from the Alexandria database"}, "values": {"r²SCAN_gap_without_the_coupling_eV": 2.45, "r²SCAN_gap_with_the_coupling_eV": 2.44, "valence_top_at": "near k = (0.37, 0, 0)", "conduction_bottom_at": "near k = (0.33, 0.33, 0.42)", "valence_spin_splitting_meV": 0, "valence_spin_splitting_coefficient_α_eV_Å": 0, "conduction_spin_splitting_meV": 0, "conduction_spin_splitting_coefficient_α_eV_Å": 0}, "ground_state": {"method": "r²SCAN", "program": "dft", "energy_above_hull_meV_per_atom": 85, "magnetic_order": "none"}, "notes_on_the_results": {"notes": ["Without the coupling, neither edge is a threefold level that lies clear of the other bands, so no split-off energy is given."]}, "run_times": {"this_property": ["r²SCAN+SOC single point with band energies (18 atoms, 48 k-points, with a search for the band edges over many further k-points): 16 s on 16 vCPUs (AMD EPYC)."]}}